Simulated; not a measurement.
{"formula": "Ba3Pt8Zn", "space_group": "R3m", "property": "relaxed structure and formation energy", "method": {"name": "r²SCAN", "program": "our DFT code", "known_error": "On alloys and other crystals with few anions or none in our tests, it missed measured formation enthalpies by 0.05 eV per atom and volumes by 1.5% on average. Its competing phases and elements may have used any of our builds. Put on one zero, their energies agreed within 0.13 meV per atom in nine of ten, but about one magnetic run in fifty ended in another state."}, "notes": ["The values with spin–orbit coupling rest on a further run, with no atom moved. All the others leave it out. In our tests on six compounds, our DFT code and VASP differed by 0.01 eV per atom on average in the coupling's effect on the formation energy.", "The hull is built from a list of measured and predicted phases of these elements, in the same method. Most of those were relaxed by a learned potential and then loosely by DFT, which in a few left the potential's cell as it was.", "In our tests the cohesive energies of 22 transition metals missed by 0.4 eV per atom on average, and a compound carries its elements' errors in proportion.", "The states at the Fermi level are averaged over about 0.1 eV.", "A label such as Ba1 counts that element's sites, in the structure's order.", "The formation energy is relative to bcc Ba, fcc Pt and hcp Zn.", "Our list of phases has no other structure of this formula, so none was compared."], "caution": "Some of these results are doubtful; see the notes after them.", "values": {"formation_energy_eV_per_atom": -0.69, "energy_above_hull_meV_per_atom": 86, "cohesive_energy_eV_per_atom": 5.11, "band_gap_eV": 0.0, "states_at_fermi_level_per_eV_per_atom": 0.35, "unenhanced_sommerfeld_coefficient_mJ_per_K2_per_mol_of_atoms": 0.82, "density_g_per_cm3": 13.9, "volume_Å3_per_atom": 20.29, "magnetic_order": "none", "formation_energy_with_spin_orbit_eV_per_atom": -0.644, "band_gap_with_spin_orbit_eV": 0.0, "states_at_fermi_level_with_spin_orbit_per_eV_per_atom": 0.39, "dimensions_of_bonding": 3, "is_polar": true, "nearest_neighbours_Å": {"Pt–Pt": 2.7, "Pt–Zn": 2.78, "Ba–Pt": 3.12}, "neighbours": {"Ba1": "12 Pt (3 at 3.12, 3 at 3.26 and 6 at 3.27 Å), 3 Zn at 3.27 Å and 1 Ba at 3.47 Å", "Ba2": "12 Pt (3 at 3.27 and 9 at 3.30 Å) and 4 Ba (1 at 3.47 and 3 at 3.49 Å)", "Ba3": "12 Pt (6 at 3.18, 3 at 3.31 and 3 at 3.51 Å), 3 Ba at 3.49 Å and 1 Zn at 3.65 Å", "Pt1": "6 Pt (3 at 2.70 and 3 at 2.76 Å), 3 Zn at 3.22 Å and 3 Ba at 3.26 Å [distorted icosahedron]", "Pt2": "6 Pt (3 at 2.82 and 3 at 2.83 Å) and 6 Ba (3 at 3.27 and 3 at 3.31 Å) [icosahedron]", "Pt3": "6 Pt at 2.70 to 2.82 Å and 4 Ba (1 at 3.12, 2 at 3.18 and 1 at 3.30 Å)", "Pt4": "6 Pt (3 at 2.76, 2 at 2.82 and 1 at 2.83 Å), 1 Zn at 2.78 Å and 5 Ba (2 at 3.27, 2 at 3.30 and 1 at 3.51 Å) [icosahedron]", "Zn": "12 Pt (3 at 2.78, 3 at 3.22 and 6 at 3.50 Å) and 4 Ba (3 at 3.27 and 1 at 3.65 Å)"}, "lowest_mixture_of_other_formulas": [{"formula": "BaPt2", "space_group": "Fd-3m", "share_of_atoms": 0.667, "formation_energy_eV_per_atom": -0.863, "structure_is_from": "the Materials Project"}, {"formula": "BaPt5", "space_group": "P6/mmm", "share_of_atoms": 0.167, "formation_energy_eV_per_atom": -0.566, "structure_is_from": "the Materials Project"}, {"formula": "PtZn", "space_group": "P4/mmm", "share_of_atoms": 0.167, "formation_energy_eV_per_atom": -0.632, "structure_is_from": "the Materials Project"}], "energy_above_that_mixture_meV_per_atom": 86}, "structure": {"cell": {"a": 5.579, "c": 27.104}, "sites": [["Ba", "3a", 0, 0, 0], ["Ba", "3a", 0, 0, 0.1281], ["Ba", "3a", 0, 0, 0.5112], ["Pt", "3a", 0, 0, 0.3142], ["Pt", "3a", 0, 0, 0.8156], ["Pt", "9b", 0.1659, 0.8341, 0.9011], ["Pt", "9b", 0.1683, 0.8317, 0.3962], ["Zn", "3a", 0, 0, 0.6457]], "relaxed_in": "r²SCAN", "before_relaxation": {"source": "a guess, made by putting other elements into a known structure and scaling its cell", "space_group": "R3m", "cell": {"a": 5.614, "c": 27.495}, "sites": [["Ba", "3a", 0, 0, 0], ["Ba", "3a", 0, 0, 0.1284], ["Ba", "3a", 0, 0, 0.5087], ["Pt", "3a", 0, 0, 0.3158], ["Pt", "3a", 0, 0, 0.8163], ["Pt", "9b", 0.1667, 0.8333, 0.8998], ["Pt", "9b", 0.1677, 0.8323, 0.3991], ["Zn", "3a", 0, 0, 0.6298]]}}, "notes_on_the_results": {"notes": ["DFT reaches this structure both by itself and after a learned potential has taken the relaxation's first steps. No distortion of lower symmetry was looked for, except any that an order of spins or orbitals brings, so the crystal may be unstable against one.", "The crystal's relaxation moved far from the starting structure.", "No lower state came from starting with parallel spins."]}, "run_times": {"relaxation_and_ground_state": ["The learned potential PET-MAD, first guess at the structure, which DFT may not use (12 atoms): 13 s on 4 vCPUs (Intel Xeon).", "Our DFT code, r²SCAN single point, 6 runs (12 atoms): from 14 s (32 k-points, spin-polarised) to 29 s (196 k-points, spin-polarised, light settings) on 4 vCPUs (AMD EPYC), summing to 2.0 min.", "Our DFT code, r²SCAN relaxation (12 atoms, 196 k-points, 5 steps): 11 s on 16 vCPUs (AMD EPYC).", "Our DFT code, r²SCAN relaxation (12 atoms, 64 k-points, 7 steps): 27 s on 4 vCPUs (AMD EPYC).", "Our DFT code, r²SCAN single point with band energies (12 atoms, 196 k-points, bands at 98 k-points): 17 s on 16 vCPUs (AMD EPYC).", "Our DFT code, r²SCAN single point with density of states (12 atoms, 108 k-points, 864-point k-mesh for the density of states): 15 s on 16 vCPUs (AMD EPYC).", "Our DFT code, r²SCAN+SOC single point with density of states (12 atoms, 108 k-points, 864-point k-mesh for the density of states): 37 s on 16 vCPUs (AMD EPYC).", "Together these used 32 vCPU-minutes."]}}